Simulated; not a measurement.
{"formula": "SrZnSn(PO4)2", "space_group": "P-1", "property": "band gap", "method": {"name": "HSE06, without phonons or spin–orbit coupling, but for the values that name the coupling", "program": "dft", "known_error": "In our tests on crystals other than halides to which it gave 4 to 6 eV, HSE06 missed 14 measured band gaps by 0.4 eV on average, nearly always too narrow, and 28 edges of absorption by as much, either way."}, "notes": ["The change that spin–orbit coupling makes to the gap is from HSE06 made self-consistent with it.", "Coordinates of k are in the reciprocal axes of the conventional cell."], "caution": "The crystal's structure or ground state is in some doubt; see the notes after the results.", "values": {"band_gap_eV": 4.52, "gap_type": "direct", "valence_top_at": "zone-boundary point k = (0.5, 0.5, −0.5)", "conduction_bottom_at": "zone-boundary point k = (0.5, 0.5, −0.5)", "least_direct_gap_eV": 4.52, "band_gap_with_spin_orbit_eV": 4.51, "least_direct_gap_with_spin_orbit_eV": 4.51}, "structure": {"cell": {"a": 5.344, "b": 8.291, "c": 10.247, "alpha": 119.62, "beta": 107.89, "gamma": 86.65}, "sites": [["Sr", "2i", 0.1144, 0.2467, 0.5088], ["Zn", "2i", 0.3986, 0.1935, 0.8894], ["Sn", "2i", -0.0085, 0.7239, 0.8855], ["P", "2i", 0.1808, 0.7267, 0.245], ["P", "2i", 0.451, 0.7588, 0.7365], ["O", "2i", 0.0514, 0.2962, 0.9014], ["O", "2i", 0.1332, 0.5615, 0.2698], ["O", "2i", 0.1703, 0.902, 0.3937], ["O", "2i", 0.3065, 0.2492, 0.317], ["O", "2i", 0.3044, 0.9285, 0.7501], ["O", "2i", 0.244, 0.5912, 0.633], ["O", "2i", 0.4473, 0.7145, 0.2126], ["O", "2i", 0.5942, 0.7774, 0.9041]], "relaxed_in": "r²SCAN", "starting_structure": "a calculated one from the Materials Project"}, "ground_state": {"method": "r²SCAN", "program": "dft", "energy_above_hull_meV_per_atom": 38, "band_gap_eV": 3.85, "band_gap_with_spin_orbit_eV": 3.84, "magnetic_order": "none"}, "notes_on_the_results": {"notes": ["The valence bands are as high at the zone-boundary point k = (0.5, 0, −0.5), to within 0.01 eV.", "The remaining notes are on the crystal's structure and ground state.", "The crystal's relaxation moved far from the starting structure."]}, "run_times": {"this_property": ["HSE06 single point with band energies, 2 runs (26 atoms): 19 s (12 k-points, bands at 2 k-points) and 27 s (16 k-points, bands at 5 k-points) on 16 vCPUs (AMD EPYC).", "HSE06+SOC single point with band energies (26 atoms, 12 k-points, bands at 2 k-points): 1.9 min on 32 vCPUs (Intel Xeon).", "Together these used 72 vCPU-minutes."]}}